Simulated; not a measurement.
{"formula": "CaV2O4", "space_group": "Fddd", "property": "orbital make-up of the electronic states", "method": {"name": "r²SCAN+U (U = 1 eV on V), with Löwdin's projections of the states", "program": "our DFT code", "known_error": "In our tests on eleven compounds of Cr to Ni, VASP's U, which acts on other orbitals than our DFT code's, gave the d states 1 to 9 points more of the valence edge, in one made the lowest empty state another band's, and moved the d states' centre up by up to 0.4 eV and the anion's p down by up to 0.6 in the five where those were compared, while another choice of orbitals often changes a share by 10 to 60% of itself."}, "notes": ["Our DFT code projects the states on free atoms' orbitals, made orthogonal by Löwdin's method, and our own script averages over energy, so counts and shares are approximate.", "A shell's centre is the mean energy of the middle 80% of its filled states, over all its element's atoms, and its marks are the means around their 10% and 90% points. Its count includes its share of the bonds, so a formally empty shell has one too.", "What a shell has below the lowest energy that is counted, as in the 2s bands of N, O and F, is left out, so its count can be short.", "Energies are from the valence-band top, and states are counted down to −12 eV. A shell may have gaps between its marks, so its centre is a mean and needn't be a level. Weight in a distant band can pull a mark far out, and the centre too.", "The U lowers the filled states of the shell that it acts on and raises the empty ones, so these figures depend on its size.", "The shares of the highest filled and the lowest empty state are means over any states that are degenerate with them. Those within 0.3 eV can differ, since a flatter band nearby can outweigh that state.", "The rest of the states lies in shells that aren't named, such as most elements' outer s, or in no orbital, as between the atoms. Most metals' empty p shells aren't projected on, so their neighbours' counts and shares take in part of that weight.", "The empty d shell of Ca is projected on for the shares, and not for the counts.", "The d shell of Ca is wide enough to take in part of the neighbours' states, so its weight in the filled states can be too high.", "The remaining notes are on the crystal's structure and ground state.", "In our tests on oxides, the gap in r²SCAN with a U missed measured ones by 0.5 eV on average, and was about as often too wide as too narrow.", "r²SCAN+U can choose the wrong magnetic order, or give one to a crystal that really has none."], "caution": "The crystal's structure or ground state is in some doubt; see the notes after the results.", "values": {"filled_shells": {"V 3d": {"electrons_per_atom": 3.1, "centre_eV": -2.28, "lower_mark_eV": -5.5, "upper_mark_eV": -0.2}, "O 2p": {"electrons_per_atom": 5.1, "centre_eV": -4.14, "lower_mark_eV": -5.6, "upper_mark_eV": -2.6}}, "shares_within_0.3_eV_of_the_valence_band_top_percent": {"V 3d": 79, "O 2p": 19, "Ca 3d": 1, "the rest": 2}, "shares_within_0.3_eV_of_the_conduction_band_bottom_percent": {"V 3d": 82, "O 2p": 13, "Ca 3d": 2, "the rest": 3}, "shares_of_the_highest_filled_state_percent": {"V 3d": 78, "O 2p": 20, "Ca 3d": 1, "the rest": 1}, "shares_of_the_lowest_empty_state_percent": {"V 3d": 78, "O 2p": 14, "Ca 3d": 4, "the rest": 4}}, "structure": {"origin_choice": 2, "cell": {"a": 8.215, "b": 8.777, "c": 9.33}, "sites": [["Ca", "8a", 0.125, 0.125, 0.125], ["V", "16d", 0.5, 0.5, 0.5], ["O", "32h", 0.0078, 0.0217, 0.7253]], "relaxed_in": "r²SCAN+U (U = 1 eV on V)", "starting_structure": "a calculated one from the Materials Project"}, "ground_state": {"method": "r²SCAN+U", "program": "our DFT code", "energy_above_hull_meV_per_atom": 77, "magnetic_order": "antiferromagnetic"}, "notes_on_the_results": {"notes": ["The remaining notes are on the crystal's structure and ground state.", "The crystal's relaxation began in space group I4_1/amd with 14 atoms in the primitive cell, and didn't keep that symmetry.", "The crystal lies 77 meV per atom above another structure of this formula, one from the Materials Project in space group P2_1/c.", "The electrons with a U may settle in several states, and this is the lowest that a search found in this cell."]}, "run_times": {"this_property": ["Our DFT code, r²SCAN+U single point with density of states, 2 runs (28 atoms, 48 k-points, 567-point k-mesh for the density of states, spin-polarised): 90 s to 1.8 min each on 16 vCPUs (AMD EPYC).", "Of these, the runs added for the analysis of the shells (methods run: r²SCAN+U) used 29 vCPU-minutes.", "Of these, the runs added for the analysis of the band edges (methods run: r²SCAN+U) used 24 vCPU-minutes.", "A calculation may also rest on runs that weren't added for it."]}}